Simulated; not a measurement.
{"formula": "Zn3SbBr3", "space_group": "Pm", "property": "effective masses", "method": {"name": "r²SCAN+rVV10 without spin–orbit coupling or phonons, as the bare bands' conductivity masses, averaged over each edge's carriers at 300 K", "program": "The DFT code and BoltzTraP2 26.3.1", "known_error": "In our tests against HSE06 with spin–orbit coupling, r²SCAN's mean masses were 8% off for the electrons of 12 semiconductors and 13% off for the holes of nine, which were mostly too light."}, "notes": ["A carrier's mass is the harmonic mean over directions.", "The distance to the next band is the least at one k-point, among the states within 0.1 eV of the edge.", "Spin–orbit coupling on its heavy atoms can change the masses markedly."], "caution": "The crystal's structure or ground state is in some doubt; see the notes after the results.", "structure": {"cell": {"a": 6.877, "b": 4.302, "c": 7.041, "beta": 93.56}, "sites": [["Zn", "1a", 0, 0, 0], ["Zn", "1a", 0.4633, 0, 0.7445], ["Zn", "1b", 0.5281, 0.5, 0.2088], ["Sb", "1a", 0.643, 0, 0.068], ["Br", "1a", 0.1124, 0, 0.679], ["Br", "1b", 0.1513, 0.5, 0.163], ["Br", "1b", 0.5715, 0.5, 0.5669]], "relaxed_in": "r²SCAN+rVV10", "starting_structure": "a calculated one, made by putting other elements into a structure from the Materials Project or the Crystallography Open Database and relaxing it with the learned potential PET-OMat"}, "values": {"electron_mass_mₑ": 0.27, "electron_masses_by_direction_mₑ": {"along b": 0.24, "at 3° from a": 0.25, "at 3° from the normal to the ab plane": 0.32}, "electron_density_of_states_mass_mₑ": 0.25, "effective_density_of_conduction_states_at_300_K_per_cm3": 3.2e+18, "conduction_bottom_at": "Γ", "distance_to_the_next_conduction_band_eV": 0.44, "hole_mass_mₑ": 0.31, "hole_masses_by_direction_mₑ": {"along b": 0.12, "at 18° from [10−1]": 1.9, "at 19° from [101]": 2.2}, "hole_density_of_states_mass_mₑ": 0.71, "effective_density_of_valence_states_at_300_K_per_cm3": 1.5e+19, "valence_top_at": "Γ", "distance_to_the_next_valence_band_eV": 1.02}, "ground_state": {"method": "r²SCAN+rVV10", "program": "dft", "energy_above_hull_meV_per_atom": 47, "magnetic_order": "none"}, "notes_on_the_results": {"notes": ["The remaining notes are on the crystal's structure and ground state.", "At its size, the gap in r²SCAN+rVV10 is typically 20 to 40% too narrow, by our tests, and can be under half the real one."]}, "run_times": {"this_property": ["r²SCAN+rVV10 single point with band energies (7 atoms, 48 k-points, bands at 78 k-points): 21 s on 4 vCPUs (Intel Xeon).", "r²SCAN+rVV10 single point with band energies, 5 runs (7 atoms, 48 k-points): from 6 s (bands at 253 k-points) to 18 s (bands at 148 k-points) on 16 vCPUs, summing to 62 s.", "BoltzTraP2, band interpolation and Boltzmann transport (7 atoms, 2 bands, 582 irreducible k-points): 22 s on 4 vCPUs (Intel Xeon).", "Together these used 19 vCPU-minutes."]}}